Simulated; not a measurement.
{"formula": "Tl2O", "space_group": "R-3m", "property": "relaxed structure and ground state", "method": {"name": "LDA", "program": "dft", "in_general": "The crystal is relaxed with density functional theory in a plane-wave PAW code, using LDA, the local density approximation, with spin. DFT starts from a learned potential's guess (PET-MAD or PET-OMat) where that lies near the starting structure, and from the starting structure too where the guess goes far. A few collinear magnetic orders are tried wherever a moment survives, and the relaxation keeps the starting symmetry unless such an order lowers it. All this is at 0 K, for perfectly ordered crystals, without zero-point energy, spin–orbit coupling, a Hubbard U or long-range dispersion forces.", "caveats": ["Spin–orbit coupling, which is left out, may narrow or close this gap. In our tests on 202 insulators with thallium, pooled over methods from PBE and r²SCAN to hybrids and G₀W₀, it took 0.15 eV off the gap in the median, and up to 1.0.", "Its PAW files were made for PBE, and in tests two programs' LDA formation energies typically differed by 0.01 eV per atom, and by 0.02 in oxides."]}, "values": {"volume_Å3_per_atom": 21.15, "density_g_per_cm3": 11.12, "formation_energy_eV_per_atom": -0.665, "band_gap_eV": 0.35, "least_direct_gap_eV": 0.51, "magnetic_order": "none"}, "structure": {"cell": {"a": 3.442, "c": 37.118}, "sites": [["Tl", "6c", 0, 0, 0.1233], ["Tl", "6c", 0, 0, 0.2907], ["O", "6c", 0, 0, 0.4164]], "relaxed_in": "LDA", "starting_structure": "a measured one from the Crystallography Open Database", "before_relaxation": {"space_group": "R-3m", "cell": {"a": 3.516, "c": 37.84}, "sites": [["Tl", "6c", 0, 0, 0.123], ["Tl", "6c", 0, 0, 0.29], ["O", "6c", 0, 0, 0.417]]}}, "measured": ["Measured at an unlisted temperature: a = 3.516 Å and c = 37.840 Å (Sabrowsky, Zeitschrift für anorganische und allgemeine Chemie 381, 266, 1971; COD 1528007). The relaxed volume is 6.0% smaller. In the measured cell, the relaxed fractional coordinates put every atom within 0.03 Å of its measured place."], "notes_on_the_results": {"notes": ["Relaxed Tl₂O: space group R-3m, 6 atoms in the primitive cell, 21.15 Å³ per atom, 11.12 g/cm³", "Neighbours: Tl1 has 3 O at 2.49 Å [TlO₃ trigonal pyramid]. Tl2 has 3 O at 2.49 Å [TlO₃ trigonal pyramid]. O has 6 Tl at 2.49 Å [OTl₆ octahedron]. The shortest Tl–Tl distance is 3.44 Å.", "The strongest bonds, judged by their lengths, form layers, and the shortest contact between those is Tl–Tl at 3.73 Å.", "Formation energy: −0.665 eV per atom, from hcp Tl (space group P6_3/mmc) and O₂ molecules.", "Magnetism: no moments survive from a start with parallel spins.", "Band gap (LDA): 0.35 eV, indirect, from a point near k = (0.06, 0.06, 0) to the zone-boundary point k = (0.5, 0, 0.5). The least direct gap is 0.51 eV, at Γ. Spin–orbit coupling, which is left out, may narrow or close this gap. In our tests on 202 insulators with thallium, pooled over methods from PBE and r²SCAN to hybrids and G₀W₀, it took 0.15 eV off the gap in the median, and up to 1.0. Here k is in the reciprocal axes of the conventional cell."]}, "run_times": {"this_calculation": ["LDA single point, 3 runs (6 atoms): from 5 s (98 k-points, light settings) to 8 s (100 k-points, spin-polarised) on 4 vCPUs (AMD EPYC), summing to 20 s.", "LDA relaxation, 2 runs (6 atoms): 7 s (361 k-points, 4 steps) and 18 s (128 k-points, 9 steps) on 4 vCPUs (AMD EPYC).", "LDA single point with band energies, 5 runs (6 atoms, 196 k-points): from 5 s (bands at 55 k-points) to 13 s (bands at 113 k-points) on 4 vCPUs (AMD EPYC), summing to 42 s.", "Together these used 5.8 vCPU-minutes."]}}